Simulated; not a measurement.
{"formula": "BaYMg6", "space_group": "P-6m2", "property": "plasma frequency and Fermi velocity", "method": {"name": "r²SCAN", "program": "The DFT code and BoltzTraP2 26.3.1", "known_error": "In our tests on 28 metals, its plasma frequencies missed the measured ones by 13% in the median and were mostly too high, most of all in the magnets Fe and FeSn, at 1.7 and 2.6 times the measured."}, "notes": ["BoltzTraP2 interpolated the bands from 1260 irreducible k-points. The sums over the Fermi surface are at 300 K, without spin–orbit coupling. The plasma frequency is Drude's, unscreened. All electrons are taken to have one mean free path λ, which isn't calculated. Correlations that make electrons heavier are left out."], "structure": {"cell": {"a": 7.019, "c": 5.305}, "sites": [["Ba", "1a", 0, 0, 0], ["Y", "1d", "1/3", "2/3", 0.5], ["Mg", "3j", 0.5032, 0.4968, 0], ["Mg", "3k", 0.8177, 0.1823, 0.5]], "relaxed_in": "r²SCAN", "starting_structure": "a calculated one from the Alexandria database"}, "values": {"plasma_frequency_eV": 3.06, "rms_fermi_velocity_1e5_m_per_s": 3.6, "resistivity_times_mean_free_path_1e-16_ohm_m2": 20.2, "lowest_plasma_frequency_eV": 2.91, "highest_plasma_frequency_eV": 3.13, "resistivity_times_mean_free_path_along_best_axis_1e-16_ohm_m2": 19.3, "resistivity_times_mean_free_path_along_worst_axis_1e-16_ohm_m2": 22.3}, "ground_state": {"method": "r²SCAN", "program": "dft", "energy_above_hull_meV_per_atom": 108, "magnetic_order": "none"}, "notes_on_the_results": {"notes": ["The plasma frequency is 3.13 eV in the ab plane and 2.91 along c, with a root mean square of 3.06. On their own k-mesh, these sums have 0.79 states per eV and atom at the Fermi level.", "The resistivity times λ is 19.3 × 10⁻¹⁶ Ω m² in the ab plane and 22.3 along c, with a harmonic mean of 20.2."]}, "run_times": {"this_property": ["r²SCAN single point with band energies, 2 runs (8 atoms, 288 k-points): 26 s (bands at 40 k-points) and 27 s (bands at 98 k-points) on 4 vCPUs (Intel Xeon).", "r²SCAN single point with band energies, 7 runs (8 atoms, 288 k-points): from 12 s (bands at 189 k-points) to 46 s (bands at 1,260 k-points) on 16 vCPUs, summing to 3.0 min.", "BoltzTraP2, band interpolation and Boltzmann transport, 5 runs (8 atoms): from 3 s (6 bands, 40 irreducible k-points) to 17 s (7 bands, 1,260 irreducible k-points) on 4 vCPUs (AMD EPYC), summing to 34 s.", "Together these used 54 vCPU-minutes."]}}